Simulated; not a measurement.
{"formula": "Y5Ir4In", "space_group": "P4/mmm", "property": "plasma frequency and Fermi velocity", "method": {"name": "r²SCAN", "program": "The DFT code and BoltzTraP2 26.3.1", "known_error": "In our tests on 28 metals, its plasma frequencies missed the measured ones by 13% in the median and were mostly too high, most of all in the magnets Fe and FeSn, at 1.7 and 2.6 times the measured."}, "notes": ["BoltzTraP2 interpolated the bands from 11480 irreducible k-points. The sums over the Fermi surface are at 300 K, without spin–orbit coupling. The plasma frequency is Drude's, unscreened. All electrons are taken to have one mean free path λ, which isn't calculated. Correlations that make electrons heavier are left out."], "values": {"plasma_frequency_eV": 3.94, "rms_fermi_velocity_1e5_m_per_s": 5.66, "resistivity_times_mean_free_path_1e-16_ohm_m2": 20.6, "lowest_plasma_frequency_eV": 3.9, "highest_plasma_frequency_eV": 4.01, "resistivity_times_mean_free_path_along_best_axis_1e-16_ohm_m2": 19.5, "resistivity_times_mean_free_path_along_worst_axis_1e-16_ohm_m2": 21.1}, "structure": {"cell": {"a": 3.358, "c": 18.944}, "sites": [["Y", "1a", 0, 0, 0], ["Y", "2g", 0, 0, 0.1856], ["Y", "2g", 0, 0, 0.371], ["Ir", "2h", 0.5, 0.5, 0.0932], ["Ir", "2h", 0.5, 0.5, 0.2812], ["In", "1d", 0.5, 0.5, 0.5]], "relaxed_in": "r²SCAN", "starting_structure": "a calculated one from the Alexandria database"}, "ground_state": {"method": "r²SCAN", "program": "dft", "energy_above_hull_meV_per_atom": 23, "magnetic_order": "none"}, "notes_on_the_results": {"notes": ["The plasma frequency is 3.90 eV in the ab plane and 4.01 along c, with a root mean square of 3.94. On their own k-mesh, these sums have 0.40 states per eV and atom at the Fermi level.", "The resistivity times λ is 21.1 × 10⁻¹⁶ Ω m² in the ab plane and 19.5 along c, with a harmonic mean of 20.6."]}, "run_times": {"this_property": ["r²SCAN single point with band energies (10 atoms, 288 k-points, bands at 56 k-points): 39 s on 4 vCPUs (Intel Xeon).", "r²SCAN single point with band energies, 39 runs (10 atoms, 288 k-points): from 11 s (bands at 320 k-points) to 54 s (bands at 605 k-points) on 16 vCPUs, summing to 16 min.", "BoltzTraP2, band interpolation and Boltzmann transport, 5 runs (10 atoms, 12 bands): from 11 s (56 irreducible k-points) to 26 s (1,600 irreducible k-points) on 4 vCPUs (Intel Xeon), summing to 77 s.", "BoltzTraP2, band interpolation and Boltzmann transport, 2 runs (10 atoms, 12 bands): 2.0 min (4,300 irreducible k-points) and 12 min (11,480 irreducible k-points) on 32 vCPUs (AMD EPYC).", "Together these used 12 vCPU-hours."]}}